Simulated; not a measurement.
{"material": "amorphous Hf₄₁Al₃₄Si₂₅ oxide", "family": "amorphous high-κ oxides", "design": {"base": "Hf", "second": "Al", "second_percent": 34, "third": "Si", "third_percent": 25, "fourth": null, "fourth_percent": 0, "nitrogen": 0}, "nominal_atomic_percent": {"Al": 12.01, "Hf": 14.49, "O": 64.66, "Si": 8.83}, "method": "One cell of this glass, which learned potentials quenched from the melt and DFT then relaxed. One cell's values scatter about the glass's. Springs kept the hot anions from pairing. So fast a quench leaves more disorder than a real glass has, and the composition may really crystallise or unmix. VASP then calculated the cells in r²SCAN+rVV10 at one k-point, without spin. A cell counts as relaxed if no force is over 0.15 eV/Å. A learned potential proposes how the ions follow a strain or a field, and directions in which it slides are pinned. That can leave one cell's modulus a fifth too high. The moduli are Voigt's averages, an upper bound. Neighbours are counted within 1.32 times the cation's usual distance to its three nearest anions, and their means are over the cations. The mean bond length averages each kind of bond's median. The formation energy is from the elements' crystals and molecules, whose runs had their own cutoff and k-meshes, with no correction. The electrons' responses are plain r²SCAN's. The spectrum is of independent electrons on a finer mesh, with the empty bands raised by HSE06's shift. Tauc's line is fitted where α is 30,000 to 200,000 per cm, and no gap is given where it ends well below the cells' lowest transitions. The index is at 633 nm, from ε∞ in a finite field, with that spectrum's dispersion.", "check_against_measurements": {"summary": "Against measurements on dense films and bulk glasses of oxides and oxynitrides, this method's mean error, and its root-mean-square error in a change, were: density 1% low and 5% (45 cases); Young's modulus 18% low and 21% (29 cases); index 1% high and 3% (34 cases); dielectric constant κ 3% low and 37% (76 cases); Tauc gap 13% low and 23% (31 cases, and 1 with no value). Over amorphous materials of all sorts, they were 1% high and 2% for 50 bond lengths, and 1% high and 13% for 53 coordination numbers. No formation energy or thermal conductivity was compared.", "properties": {"density": {"bar": "met", "least_change_taken_as_resolved": "12%"}, "Young's modulus": {"bar": "missed, with an error in a change of 21% (23% among films), against a bar of 11% and 64% for predicting no change", "least_change_taken_as_resolved": "26%"}, "refractive index": {"bar": "missed, with an error in a change of 4.1% among films, against a bar of 3.5% and 19% for predicting no change", "least_change_taken_as_resolved": "7%"}, "dielectric constant κ": {"bar": "missed, with an error in a change of 37% (45% among films), against a bar of 15% and 90% for predicting no change", "least_change_taken_as_resolved": "57%"}, "Tauc gap": {"bar": "missed, with an error in a change of 23%, against a bar of 9% and 39% for predicting no change", "least_change_taken_as_resolved": "26%"}, "mean bond length": {"bar": "missed, with an error in a change of 2.7% among films, against a bar of 2% and 22% for predicting no change", "least_change_taken_as_resolved": "4%"}, "mean coordination number": {"bar": "missed, with an error in a change of 13% (15% among films), against a bar of 10% and 69% for predicting no change", "least_change_taken_as_resolved": "17%"}}}, "atoms_in_the_cell": {"Al": 12, "Hf": 15, "O": 66, "Si": 9}, "density_g_per_cm3": 5.79, "youngs_modulus_gpa": 101.023, "mean_coordination": 5.167, "mean_bond_length_angstrom": 1.925, "formation_energy_ev_per_atom": -3.349, "static_dielectric_constant": 10.781, "refractive_index": 1.814, "tauc_gap_ev": 5.978, "bulk_modulus_gpa": 80.05, "shear_modulus_gpa": 39.166, "electronic_dielectric_constant": 3.223, "hse06_gap_between_levels_at_gamma_ev": 5.918, "failures": [], "structure_from_the_learned_potential": {"cubic_cell_side_angstrom": 10.794, "positions_angstrom": {"Al": [[8.752, 3.197, 3.355], [5.038, 6.957, 1.371], [10.588, 5.168, 5.584], [3.196, 5.946, 10.519], [10.347, 8.336, 7.781], [4.476, 3.634, 1.161], [1.68, 1.517, 0.511], [8.303, 7.847, 0.62], [4.644, 1.649, 6.671], [8.847, 7.28, 5.621], [7.812, 0.195, 2.149], [4.83, 9.724, 2.587]], "Hf": [[1.665, 0.037, 7.764], [6.535, 0.148, 5.007], [3.347, 9.524, 10.375], [1.575, 10.466, 3.136], [5.16, 7.142, 4.834], [7.612, 2.91, 0.636], [4.583, 9.458, 7.177], [7.742, 6.096, 3.055], [5.472, 4.693, 7.962], [2.897, 2.916, 9.168], [0.032, 7.521, 3.15], [5.142, 3.888, 4.479], [6.674, 10.261, 10.154], [1.666, 7.662, 5.895], [10.717, 9.721, 0.185]], "O": [[2.82, 9.261, 8.369], [3.618, 7.775, 6.158], [2.383, 0.766, 9.559], [9.641, 8.606, 4.66], [5.851, 0.282, 6.918], [4.985, 9.795, 0.814], [3.189, 2.645, 0.385], [10.225, 1.421, 8.231], [9.346, 4.266, 6.47], [8.561, 7.727, 7.473], [6.862, 3.533, 7.249], [7.425, 8.294, 9.815], [0.923, 2.889, 10.027], [4.615, 2.581, 8.228], [10.551, 9.711, 8.956], [1.977, 10.56, 0.97], [1.86, 2.238, 7.462], [4.035, 7.523, 10.703], [1.07, 6.105, 4.473], [1.278, 4.458, 6.271], [1.681, 6.724, 2.232], [10.577, 0.954, 0.073], [1.159, 1.724, 2.292], [0.087, 9.319, 2.207], [1.91, 4.146, 2.833], [6.826, 6.967, 1.29], [9.98, 7.613, 10.602], [0.67, 7.158, 8.473], [8.475, 1.845, 2.306], [5.298, 5.472, 6.169], [9.121, 7.261, 2.11], [4.782, 3.133, 2.771], [8.413, 10.779, 4.091], [8.986, 2.971, 10.016], [10.394, 3.432, 3.855], [7.579, 3.534, 4.664], [3.582, 5.689, 4.161], [3.723, 3.268, 5.97], [5.442, 9.27, 5.162], [6.282, 10.619, 2.977], [10.498, 6.876, 6.329], [5.903, 3.615, 0.12], [0.214, 0.189, 4.594], [6.972, 0.99, 0.601], [5.977, 8.084, 7.576], [7.887, 0.28, 8.775], [6.812, 5.94, 8.747], [1.472, 5.817, 10.527], [4.106, 5.388, 1.158], [1.574, 8.626, 4.197], [0.784, 9.242, 6.71], [4.793, 7.935, 2.857], [1.741, 2.296, 4.745], [5.545, 1.885, 5.081], [4.985, 10.116, 9.16], [7.248, 7.238, 4.836], [3.682, 4.854, 9.173], [9.195, 10.256, 6.557], [8.186, 4.333, 2.105], [8.417, 9.686, 0.939], [5.905, 5.549, 3.521], [1.512, 8.442, 10.631], [8.341, 1.718, 6.404], [3.326, 0.341, 6.641], [9.391, 5.981, 4.329], [3.473, 10.501, 3.3]], "Si": [[7.193, 7.468, 8.392], [8.083, 3.343, 6.248], [1.063, 2.895, 3.405], [10.316, 2.129, 9.732], [2.098, 3.118, 6.097], [2.217, 5.661, 3.322], [0.692, 7.119, 10.058], [9.675, 10.208, 4.954], [8.866, 0.706, 7.588]]}}, "structure_relaxed_by_dft": {"cubic_cell_side_angstrom": 10.732, "positions_angstrom": {"Al": [[8.715, 3.211, 3.339], [4.991, 6.907, 1.382], [10.531, 5.104, 5.509], [3.155, 5.907, 10.466], [10.276, 8.284, 7.733], [4.452, 3.595, 1.16], [1.651, 1.504, 0.516], [8.241, 7.804, 0.585], [4.641, 1.628, 6.648], [8.8, 7.212, 5.583], [7.793, 0.211, 2.147], [4.804, 9.685, 2.594]], "Hf": [[1.618, 0.027, 7.717], [6.532, 0.141, 4.989], [3.3, 9.473, 10.32], [1.575, 10.406, 3.155], [5.134, 7.109, 4.826], [7.556, 2.918, 0.636], [4.535, 9.398, 7.138], [7.695, 6.09, 3.012], [5.436, 4.643, 7.939], [2.876, 2.886, 9.129], [0.04, 7.48, 3.121], [5.151, 3.87, 4.461], [6.603, 10.212, 10.122], [1.645, 7.565, 5.895], [10.627, 9.667, 0.194]], "O": [[2.77, 9.19, 8.32], [3.595, 7.708, 6.142], [2.342, 0.749, 9.515], [9.605, 8.537, 4.631], [5.838, 0.262, 6.893], [4.948, 9.751, 0.816], [3.163, 2.61, 0.407], [10.163, 1.416, 8.161], [9.301, 4.234, 6.44], [8.511, 7.664, 7.434], [6.828, 3.473, 7.241], [7.353, 8.264, 9.746], [0.908, 2.889, 9.965], [4.598, 2.535, 8.215], [10.497, 9.669, 8.89], [1.952, 10.49, 0.98], [1.837, 2.23, 7.422], [4.004, 7.472, 10.643], [1.07, 6.057, 4.418], [1.301, 4.466, 6.239], [1.713, 6.722, 2.195], [10.494, 0.957, 0.066], [1.107, 1.711, 2.28], [0.07, 9.292, 2.219], [1.904, 4.13, 2.761], [6.773, 6.945, 1.265], [9.884, 7.553, 10.463], [0.725, 7.134, 8.387], [8.457, 1.856, 2.298], [5.322, 5.425, 6.133], [9.088, 7.226, 2.052], [4.826, 3.088, 2.749], [8.4, 10.701, 4.032], [8.913, 2.983, 9.94], [10.353, 3.456, 3.877], [7.524, 3.547, 4.636], [3.571, 5.622, 4.159], [3.741, 3.265, 5.982], [5.4, 9.216, 5.125], [6.265, 10.565, 2.967], [10.428, 6.801, 6.283], [5.849, 3.618, 0.078], [0.234, 0.219, 4.626], [6.928, 1.007, 0.62], [5.924, 7.993, 7.498], [7.828, 0.299, 8.747], [6.784, 5.88, 8.728], [1.431, 5.746, 10.459], [4.058, 5.344, 1.171], [1.578, 8.572, 4.193], [0.751, 9.185, 6.647], [4.742, 7.901, 2.848], [1.784, 2.309, 4.704], [5.54, 1.875, 5.067], [4.934, 10.052, 9.103], [7.214, 7.208, 4.796], [3.642, 4.829, 9.111], [9.086, 10.165, 6.517], [8.151, 4.329, 2.079], [8.375, 9.639, 0.92], [5.858, 5.536, 3.46], [1.478, 8.378, 10.581], [8.299, 1.689, 6.325], [3.305, 0.34, 6.605], [9.339, 5.936, 4.274], [3.47, 10.496, 3.304]], "Si": [[7.137, 7.41, 8.342], [8.033, 3.318, 6.217], [1.068, 2.894, 3.378], [10.24, 2.135, 9.664], [2.115, 3.118, 6.073], [2.233, 5.636, 3.272], [0.675, 7.06, 9.977], [9.637, 10.137, 4.934], [8.793, 0.692, 7.544]]}}, "run_times": ["melt and quench on the learned potential PET-MAD-S 1.6 (with VASP's single points, to correct its pressure), 6 runs (99 to 102 atoms): 3,502 to 6,251 s each on 4 vCPUs (AMD EPYC, Intel Xeon).", "r²SCAN+rVV10 relaxation in VASP, 6 runs (99 to 102 atoms): 210 to 497 s each on 16 vCPUs (AMD EPYC, Intel Xeon).", "r²SCAN response to a field in VASP, 4 runs (99 to 102 atoms): 701 to 1,270 s each on 16 vCPUs (AMD EPYC, Intel Xeon).", "r²SCAN+rVV10 force constants in VASP, 4 runs (99 to 102 atoms): 442 to 720 s each on 16 vCPUs (AMD EPYC, Intel Xeon).", "r²SCAN+rVV10 elastic constants in VASP, 6 runs (99 to 102 atoms): 431 to 1,084 s each on 16 vCPUs (AMD EPYC, Intel Xeon).", "HSE06 levels in VASP, 4 runs (99 to 102 atoms): 83 to 154 s each on 16 vCPUs (AMD EPYC, Intel Xeon).", "r²SCAN optical spectrum in VASP, 4 runs (99 to 102 atoms): 572 to 637 s each on 16 vCPUs (AMD EPYC).", "r²SCAN response to a field in VASP (again, by damped steps, as the Born charges had missed their sum rule) (99 atoms): 1,523 s on 16 vCPUs (AMD EPYC)."]}